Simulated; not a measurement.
{"formula": "RhPd2Au", "space_group": "R-3m", "property": "magnetic ground state among collinear orders", "method": {"name": "r²SCAN", "program": "dft", "known_error": "On metals with no moment on V to Ni or in an f shell in our tests, it told rightly whether a magnet has a net moment or is an antiferromagnet in 4 of 7, gave moments to 7 of 18 that have no magnetic order, and made weak magnets' moments several times too large. Its competing phases and elements may have used any of our builds. Put on one zero, their energies agreed within 0.13 meV per atom in nine of ten, but about one magnetic run in fifty ended in another state."}, "notes": ["The moments are spins alone, and a site's is that within a sphere whose radius is about 0.4 of its atom's shortest bond.", "The values with spin–orbit coupling rest on a further run, with no atom moved and the spins started along c. All the others leave it out.", "The magnetic orders were compared without spin–orbit coupling, which is strong on Rh, and can change which is lowest.", "r²SCAN can give a metal moments that are too large, or that the real one lacks, and can choose the wrong order."], "caution": "Some of these results are doubtful; see the notes after them.", "values": {"magnetic_order": "ferromagnetic", "kind_of_order_is_decided_in_this_method": true, "net_moment_μB_per_formula_unit": 2.01, "magnetisation_T": 0.38, "site_moments_μB": {"Rh": 1.29, "Pd": 0.38}, "spin_polarisation_at_fermi_level_percent": -57, "with_spin_orbit": {"sizes_of_spin_moments_μB": {"Rh": 1.26, "Pd": 0.37}, "net_spin_moment_μB_per_formula_unit": 1.95}, "without_it_on_the_same_k_points": {"sizes_of_spin_moments_μB": {"Rh": 1.29, "Pd": 0.38}, "net_spin_moment_μB_per_formula_unit": 2.0}, "list_of_orders": [{"order": "parallel spins", "energy_meV_per_magnetic_atom": 0}, {"order": "spins opposed in none of the Rh–Rh pairs at 2.79 Å and all at 9.27 Å", "energy_meV_per_magnetic_atom": 5.8}, {"order": "spins opposed in 1/3 of the Rh–Rh pairs at 2.79 Å and 1/6 at 9.27 Å (0.7 μB on Rh)", "energy_meV_per_magnetic_atom": 56}, {"order": "spins opposed in 1/3 of the Rh–Rh pairs at 2.79 Å and 5/6 at 9.27 Å (0.7 μB on Rh)", "energy_meV_per_magnetic_atom": 57}]}, "structure": {"cell": {"a": 2.795, "c": 27.338}, "sites": [["Rh", "3a", 0, 0, 0], ["Pd", "6c", 0, 0, 0.2532], ["Au", "3b", 0, 0, 0.5]], "relaxed_in": "r²SCAN", "starting_structure": "a calculated one from the Alexandria database"}, "ground_state": {"method": "r²SCAN", "program": "dft", "energy_above_hull_meV_per_atom": 86}, "notes_on_the_results": {"notes": ["By their coarse meshes of k-points, the list's energies can be several meV off.", "The polarisation is averaged over about 0.1 eV, and is negative since it favours the minority spin.", "This is the lowest state found from nine collinear starts. The list's distances and energies, per Rh, are from rougher runs with fewer k-points, on the structure relaxed from parallel spins. With the full k-points, and relaxed only where that promised a gain, the best other state lies 10.4 meV per Rh higher. The list leaves out further states, from +61 up."]}}